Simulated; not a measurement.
{"formula": "Cs2KUSe4", "space_group": "P2/m", "property": "refractive index and optical absorption", "method": {"name": "r²SCAN+rVV10 by independent particles, moved to HSE06's gap, without excitons, local fields, phonons or spin–orbit coupling", "program": "dft", "known_error": "We have no test on magnets, and in our tests on 54 other crystals with direct gaps over 1.2 eV, it missed the refractive index measured below the gap by 3% on average."}, "notes": ["In a magnet one shift for all transitions is crude, and those within an ion's own shell, which colour many such crystals, are missing. With uranium, spin–orbit coupling could lower the edge by anything from almost nothing to about 1.2 eV, and no value from this spectrum is corrected for that. If p, d or f levels of uranium form a band edge, spin–orbit coupling mixes them, which can brighten a weak or forbidden transition, though not one that parity forbids, and can shrink the spread between polarisations. r²SCAN+rVV10 misplaces the f levels of uranium, so the transitions from or to them are unreliable.", "Spin–orbit coupling, which is left out, splits a partly filled f shell, and may change the gap and this spectrum markedly.", "The onsets share the error of HSE06's gap. We have no test on such magnets, and in our tests on four magnetic dioxides of actinides HSE06 missed the measured gap by 0.3 eV on average.", "The remaining notes are on the crystal's structure and ground state.", "A partly filled 5f shell has several states in r²SCAN, and a calculation can end in one that is up to 0.1 eV per atom above the lowest, with another gap and another ranking of the magnetic orders.", "The ground state's moments on uranium are the spins alone, without the orbital moments that spin–orbit coupling brings. The real moments on uranium, and their order, may be quite different, or they may vanish.", "r²SCAN puts the filled 5f levels of uranium too high and the empty ones too low, so the real gap may be much wider than r²SCAN's.", "With spin–orbit coupling a gap in r²SCAN+rVV10 is usually too narrow, so it needn't be nearer the real one than the gap without.", "r²SCAN+rVV10 can choose the wrong magnetic order, or give one to a crystal that really has none."], "caution": "Some of these results are doubtful; see the notes after them.", "values": {"refractive_index_at_long_wavelengths": 2.24, "electronic_permittivity": 5.03, "refractive_index_at_589_nm": 2.47, "refractive_index_at_589_nm_by_polarisation": {"at 53° from a": 2.26, "at 36° from c": 2.49, "along b": 2.64}, "birefringence_at_long_wavelengths": 0.255, "birefringence_at_589_nm": 0.383, "abbe_number": null, "onset_of_direct_absorption_at_1_per_μm_eV": 1.95, "onset_above_band_gap_eV": 0.28, "onset_of_direct_absorption_at_10_per_μm_eV": 2.53, "direct_absorption_at_589_nm_per_μm": 1.8, "efficiency_of_an_ideal_solar_cell_0.5_μm_thick_by_direct_absorption_percent": 19.1}, "structure": {"cell": {"a": 7.902, "b": 4.367, "c": 8.554, "beta": 106.92}, "sites": [["Cs", "1a", 0, 0, 0], ["Cs", "1e", 0.5, 0.5, 0], ["K", "1f", 0, 0.5, 0.5], ["U", "1g", 0.5, 0, 0.5], ["Se", "2m", 0.2852, 0, 0.6895], ["Se", "2n", 0.3046, 0.5, 0.3164]], "relaxed_in": "r²SCAN+rVV10", "starting_structure": "a calculated one from the Alexandria database"}, "ground_state": {"method": "r²SCAN+rVV10", "program": "dft", "energy_above_hull_meV_per_atom": 20, "magnetic_order": "antiferromagnetic"}, "notes_on_the_results": {"notes": ["Every transition is moved up by 0.82 eV, which makes the least direct gap 1.80 eV, as in HSE06. The band gap in HSE06 is 1.67 eV, and without phonons nothing is absorbed between the two.", "The transition across r²SCAN+rVV10's least direct gap is weak: its Kane energy 2|p|²/m is 0.01 eV, as a mean over polarisations. That is summed over the 2 transitions within about 0.03 eV of the lowest. The first transition at that point whose mean Kane energy is 1 eV or more lies 2.43 eV higher.", "Some polarisation reaches 1 per μm at 1.92 eV, and at 2.39 eV all of them do, a spread of 0.47 eV. The first polarisation lies at 35° from c and the last at 53° from c, 87° apart. In between, the strongest absorption falls back to 1.6 per μm, at 2.30 eV.", "Up to 9 eV, the mean ε₂, smoothed by 0.1 eV, has 5 peaks, of which the lowest in energy and the most prominent are 3.4 at 3.2 eV, 5.0 at 4.4 eV, 4.4 at 5.4 eV and 4.5 at 7.8 eV.", "Light of 589 nm lies above the direct gap, so the index there is the real part of a complex one, which we haven't tested and which can change fast with the wavelength. The mean index rises by 0.2446 from 656 to 486 nm, for an Abbe number of 6.0, which doesn't count, since the crystal absorbs at or near those wavelengths.", "Sunlight (AM1.5G) offers 23.3 mA/cm² above the band gap of 1.67 eV, of which a film 500 nm thick on a mirror, with no reflection at its front, absorbs 15.2 by direct transitions. With only the radiative loss of a perfect absorber with that gap, a film's efficiency would be 19.1%."]}, "run_times": {"this_property": ["HSE06 single point with band energies, 2 runs (16 atoms, 20 k-points, bands at 7 k-points, spin-polarised): 9.8 to 13 min each on 32 vCPUs (Intel Xeon).", "PBEsol+U single point, 2 runs (16 atoms, 6 k-points, spin-polarised): 21 to 73 s each on 4 vCPUs (Intel Xeon).", "PBEsol+U search for the lowest filling of the orbitals (16 atoms, 6 k-points, spin-polarised, light settings): 1.9 min on 4 vCPUs (Intel Xeon).", "r²SCAN+rVV10 single point with independent-particle optics, 2 runs (16 atoms, 72 k-points, spin-polarised): 32 s (1 k-point for the optics, 51 empty bands) and 29 min (120 empty bands, k·p interpolation between the k-points) on 16 vCPUs.", "Together these used 20 vCPU-hours."]}}